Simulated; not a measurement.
{"material": "amorphous Si₀.₉Y₀.₁O₁.₆₇N₀.₁₉ on GaN", "family": "amorphous insulators on GaN and silicon carbide", "design": {"channel": "GaN", "host": "Si", "guest": "Y", "share": 0.1, "nitrogen": 0.1}, "what": "one periodic stack of amorphous Si₀.₉Y₀.₁O₁.₆₇N₀.₁₉ and GaN(0001), with two interfaces", "formula": "Ga120Y4H18N128O79Si38", "method": "Quenched from the melt with the learned potential PET-MAD, and partly relaxed in r²SCAN with the channel's inner planes held. The barriers use this stack's line-up, HSE06 edges for the channel, and dielectric-dependent PBE0 edges for the vibrating glass. The channel is two mirrored halves, whose backs are capped with hydrogen and face each other across a gap.", "check_against_measurements": {"summary": "Barriers for holes were compared with 18 photoemission values from three groups, mostly of simple oxides on GaN. A change of insulator within one group's values was 0.63 eV off, against 1.03 eV for predicting no change, but among the metal oxides alone it was hardly better than predicting no change. Barriers for electrons failed the same check (1.6 eV off, no better than no change), and oxynitrides, the interface's own dipole and the other properties are unchecked.", "properties": {"barrier for holes": {"bar": "missed, with an error in a change of 0.63 eV, where 0.5 was allowed and predicting no change gives 1.03", "least_change_taken_as_resolved": "0.65 eV"}}, "failed": {"barrier for electrons": "an error in a change of 1.63 eV, against a bar of 0.50 and 1.60 for predicting no change"}}, "known_limit": "Against 12 measured cases on GaN and SiC, ten of this method's conduction edges were within about 0.8 eV, as often high as low. MgO's was about 3 eV too low, and that of an oxide of Al and Ti 1.5 eV too high. So a change in the barrier for electrons between insulators was no better than predicting none.", "caveats": ["By our own rule, a cell is partly crystallised if its cations' strongest Bragg peak is over half a perfect crystal's. Glassy ones have 0.15 to 0.4 of it, and some lie between.", "The hybrid's gaps of these glasses can miss those of real films by about 2 eV either way. Silica's is 9.9 eV against a measured 8.9 (Afanas'ev and Stesmans, 2000), and MgO's barriers on GaN are 2.3 eV for holes and 0.1 for electrons, against a measured 1.2 and 2.8 (Supardan and colleagues, 2019)."], "against_photoemission": "This very pair wasn't compared. In the check's SiO₂ on GaN, the barrier for holes is within 0.1 eV of the median of 2 series of measurements (whose values span 1.2 eV). Nitrogen moves the valence edge, and this design may miss by another amount.", "quench_ps": 13.8, "partly_crystallised": false, "strongest_bragg_peak_of_the_cations": 0.188, "barriers_ev": {"electrons": 4.309, "holes": 0.41}, "r2scan_gap_at_one_k_point_ev": 0.089, "largest_force_left_ev_angstrom": 0.076, "structure_from_learned_potential": {"lattice_angstrom": [[9.567, 5.524, 0.0], [-9.567, 5.524, 0.0], [0.0, 0.0, 48.112]], "sites_fractional": [["Ga", 0.0016, 0.503, 0.5795], ["Ga", 0.1683, 0.8371, 0.5767], ["Ga", 0.0073, 0.0079, 0.5875], ["Ga", 0.1721, 0.3438, 0.5848], ["Ga", 0.3362, 0.6683, 0.5815], ["Ga", 0.3428, 0.1761, 0.583], ["Ga", 0.5123, 0.5091, 0.5852], ["Ga", 0.6634, 0.8377, 0.5842], ["Ga", 0.4992, 0.0012, 0.5799], ["Ga", 0.6692, 0.3405, 0.583], ["Ga", 0.8381, 0.6758, 0.5803], ["Ga", 0.8356, 0.1744, 0.5841], ["N", 0.1679, 0.6701, 0.5685], ["N", 0.3333, 0.0046, 0.5686], ["N", 0.1723, 0.1745, 0.5724], ["N", 0.3427, 0.5037, 0.5703], ["N", 0.4994, 0.8365, 0.5679], ["N", 0.5065, 0.3422, 0.5696], ["N", 0.6702, 0.6765, 0.5695], ["N", 0.8375, 0.0056, 0.5731], ["N", 0.666, 0.1713, 0.5703], ["N", 0.8354, 0.5041, 0.5686], ["N", 0.0055, 0.8444, 0.5697], ["N", 0.0032, 0.3357, 0.5691], ["Ga", 0.1672, 0.6662, 0.5277], ["Ga", 0.3344, 0.0019, 0.5278], ["Ga", 0.167, 0.1677, 0.5305], ["Ga", 0.335, 0.4995, 0.5296], ["Ga", 0.5004, 0.8332, 0.5282], ["Ga", 0.5012, 0.3353, 0.5292], ["Ga", 0.6653, 0.6675, 0.5292], ["Ga", 0.834, 0.0004, 0.5307], ["Ga", 0.6675, 0.1681, 0.5291], ["Ga", 0.8329, 0.4999, 0.5283], ["Ga", 0.9995, 0.8354, 0.5285], ["Ga", 0.0007, 0.3325, 0.5289], ["N", 0.0, 0.5, 0.5159], ["N", 0.1667, 0.8333, 0.5159], ["N", 0.0, 0.0, 0.5159], ["N", 0.1667, 0.3333, 0.5159], ["N", 0.3333, 0.6667, 0.5159], ["N", 0.3333, 0.1667, 0.5159], ["N", 0.5, 0.5, 0.5159], ["N", 0.6667, 0.8333, 0.5159], ["N", 0.5, 0.0, 0.5159], ["N", 0.6667, 0.3333, 0.5159], ["N", 0.8333, 0.6667, 0.5159], ["N", 0.8333, 0.1667, 0.5159], ["Ga", 0.0, 0.5, 0.4752], ["Ga", 0.1667, 0.8333, 0.4752], ["Ga", 0.0, 0.0, 0.4752], ["Ga", 0.1667, 0.3333, 0.4752], ["Ga", 0.3333, 0.6667, 0.4752], ["Ga", 0.3333, 0.1667, 0.4752], ["Ga", 0.5, 0.5, 0.4752], ["Ga", 0.6667, 0.8333, 0.4752], ["Ga", 0.5, 0.0, 0.4752], ["Ga", 0.6667, 0.3333, 0.4752], ["Ga", 0.8333, 0.6667, 0.4752], ["Ga", 0.8333, 0.1667, 0.4752], ["N", 0.1667, 0.6667, 0.4619], ["N", 0.3333, 1.0, 0.4619], ["N", 0.1667, 0.1667, 0.4619], ["N", 0.3333, 0.5, 0.4619], ["N", 0.5, 0.8333, 0.4619], ["N", 0.5, 0.3333, 0.4619], ["N", 0.6667, 0.6667, 0.4619], ["N", 0.8333, 1.0, 0.4619], ["N", 0.6667, 0.1667, 0.4619], ["N", 0.8333, 0.5, 0.4619], ["N", 0.0, 0.8333, 0.4619], ["N", 1.0, 0.3333, 0.4619], ["Ga", 0.1667, 0.6667, 0.4212], ["Ga", 0.3333, 1.0, 0.4212], ["Ga", 0.1667, 0.1667, 0.4212], ["Ga", 0.3333, 0.5, 0.4212], ["Ga", 0.5, 0.8333, 0.4212], ["Ga", 0.5, 0.3333, 0.4212], ["Ga", 0.6667, 0.6667, 0.4212], ["Ga", 0.8333, 1.0, 0.4212], ["Ga", 0.6667, 0.1667, 0.4212], ["Ga", 0.8333, 0.5, 0.4212], ["Ga", 0.0, 0.8333, 0.4212], ["Ga", 1.0, 0.3333, 0.4212], ["N", 0.0, 0.5, 0.4079], ["N", 0.1667, 0.8333, 0.4079], ["N", 0.0, 0.0, 0.4079], ["N", 0.1667, 0.3333, 0.4079], ["N", 0.3333, 0.6667, 0.4079], ["N", 0.3333, 0.1667, 0.4079], ["N", 0.5, 0.5, 0.4079], ["N", 0.6667, 0.8333, 0.4079], ["N", 0.5, 0.0, 0.4079], ["N", 0.6667, 0.3333, 0.4079], ["N", 0.8333, 0.6667, 0.4079], ["N", 0.8333, 0.1667, 0.4079], ["Ga", 0.0, 0.5, 0.3672], ["Ga", 0.1667, 0.8333, 0.3672], ["Ga", 0.0, 0.0, 0.3672], ["Ga", 0.1667, 0.3333, 0.3672], ["Ga", 0.3333, 0.6667, 0.3672], ["Ga", 0.3333, 0.1667, 0.3672], ["Ga", 0.5, 0.5, 0.3672], ["Ga", 0.6667, 0.8333, 0.3672], ["Ga", 0.5, 0.0, 0.3672], ["Ga", 0.6667, 0.3333, 0.3672], ["Ga", 0.8333, 0.6667, 0.3672], ["Ga", 0.8333, 0.1667, 0.3672], ["N", 0.1667, 0.6667, 0.3539], ["N", 0.3333, 1.0, 0.3539], ["N", 0.1667, 0.1667, 0.3539], ["N", 0.3333, 0.5, 0.3539], ["N", 0.5, 0.8333, 0.3539], ["N", 0.5, 0.3333, 0.3539], ["N", 0.6667, 0.6667, 0.3539], ["N", 0.8333, 1.0, 0.3539], ["N", 0.6667, 0.1667, 0.3539], ["N", 0.8333, 0.5, 0.3539], ["N", 0.0, 0.8333, 0.3539], ["N", 1.0, 0.3333, 0.3539], ["H", 0.3333, 1.0, 0.3327], ["H", 0.1667, 0.1667, 0.3327], ["H", 0.3333, 0.5, 0.3327], ["H", 0.5, 0.8333, 0.3327], ["H", 0.6667, 0.6667, 0.3327], ["H", 0.6667, 0.1667, 0.3327], ["H", 0.8333, 0.5, 0.3327], ["H", 0.0, 0.8333, 0.3327], ["H", 1.0, 0.3333, 0.3327], ["Ga", 0.0006, 0.4997, 0.9997], ["Ga", 0.164, 0.8256, 0.0072], ["Ga", 0.9822, 0.9888, 0.9973], ["Ga", 0.1715, 0.3289, 0.9996], ["Ga", 0.3466, 0.6627, 0.9941], ["Ga", 0.3493, 0.1517, 0.999], ["Ga", 0.5043, 0.4957, 0.0023], ["Ga", 0.6902, 0.8407, 0.9997], ["Ga", 0.4934, 0.0023, 0.0013], ["Ga", 0.668, 0.3318, 0.0035], ["Ga", 0.8312, 0.6629, 0.9982], ["Ga", 0.8293, 0.1605, 0.0016], ["N", 0.1765, 0.6626, 0.0112], ["N", 0.3253, 0.9866, 0.0176], ["N", 0.1687, 0.1544, 0.0085], ["N", 0.3363, 0.4995, 0.0132], ["N", 0.5078, 0.8349, 0.0089], ["N", 0.4969, 0.3252, 0.0151], ["N", 0.6699, 0.6655, 0.0139], ["N", 0.8391, 0.0079, 0.0176], ["N", 0.6658, 0.1641, 0.0146], ["N", 0.8377, 0.5002, 0.0143], ["N", 0.9974, 0.8286, 0.0121], ["N", 0.002, 0.3317, 0.0113], ["Ga", 0.1688, 0.6644, 0.0539], ["Ga", 0.3335, 0.0003, 0.0566], ["Ga", 0.1665, 0.1638, 0.0522], ["Ga", 0.3338, 0.5007, 0.0537], ["Ga", 0.501, 0.8328, 0.0523], ["Ga", 0.499, 0.3321, 0.0549], ["Ga", 0.6676, 0.667, 0.0541], ["Ga", 0.8338, 0.0009, 0.056], ["Ga", 0.6671, 0.1663, 0.0548], ["Ga", 0.8343, 0.5009, 0.0543], ["Ga", 0.9975, 0.8331, 0.054], ["Ga", 1.0, 0.3326, 0.0533], ["N", 0.0, 0.5, 0.0673], ["N", 0.1667, 0.8333, 0.0673], ["N", 0.0, 0.0, 0.0673], ["N", 0.1667, 0.3333, 0.0673], ["N", 0.3333, 0.6667, 0.0673], ["N", 0.3333, 0.1667, 0.0673], ["N", 0.5, 0.5, 0.0673], ["N", 0.6667, 0.8333, 0.0673], ["N", 0.5, 0.0, 0.0673], ["N", 0.6667, 0.3333, 0.0673], ["N", 0.8333, 0.6667, 0.0673], ["N", 0.8333, 0.1667, 0.0673], ["Ga", 0.0, 0.5, 0.108], ["Ga", 0.1667, 0.8333, 0.108], ["Ga", 0.0, 0.0, 0.108], ["Ga", 0.1667, 0.3333, 0.108], ["Ga", 0.3333, 0.6667, 0.108], ["Ga", 0.3333, 0.1667, 0.108], ["Ga", 0.5, 0.5, 0.108], ["Ga", 0.6667, 0.8333, 0.108], ["Ga", 0.5, 0.0, 0.108], ["Ga", 0.6667, 0.3333, 0.108], ["Ga", 0.8333, 0.6667, 0.108], ["Ga", 0.8333, 0.1667, 0.108], ["N", 0.1667, 0.6667, 0.1213], ["N", 0.3333, 1.0, 0.1213], ["N", 0.1667, 0.1667, 0.1213], ["N", 0.3333, 0.5, 0.1213], ["N", 0.5, 0.8333, 0.1213], ["N", 0.5, 0.3333, 0.1213], ["N", 0.6667, 0.6667, 0.1213], ["N", 0.8333, 1.0, 0.1213], ["N", 0.6667, 0.1667, 0.1213], ["N", 0.8333, 0.5, 0.1213], ["N", 0.0, 0.8333, 0.1213], ["N", 1.0, 0.3333, 0.1213], ["Ga", 0.1667, 0.6667, 0.1619], ["Ga", 0.3333, 1.0, 0.1619], ["Ga", 0.1667, 0.1667, 0.1619], ["Ga", 0.3333, 0.5, 0.1619], ["Ga", 0.5, 0.8333, 0.1619], ["Ga", 0.5, 0.3333, 0.1619], ["Ga", 0.6667, 0.6667, 0.1619], ["Ga", 0.8333, 1.0, 0.1619], ["Ga", 0.6667, 0.1667, 0.1619], ["Ga", 0.8333, 0.5, 0.1619], ["Ga", 0.0, 0.8333, 0.1619], ["Ga", 1.0, 0.3333, 0.1619], ["N", 0.0, 0.5, 0.1753], ["N", 0.1667, 0.8333, 0.1753], ["N", 0.0, 0.0, 0.1753], ["N", 0.1667, 0.3333, 0.1753], ["N", 0.3333, 0.6667, 0.1753], ["N", 0.3333, 0.1667, 0.1753], ["N", 0.5, 0.5, 0.1753], ["N", 0.6667, 0.8333, 0.1753], ["N", 0.5, 0.0, 0.1753], ["N", 0.6667, 0.3333, 0.1753], ["N", 0.8333, 0.6667, 0.1753], ["N", 0.8333, 0.1667, 0.1753], ["Ga", 0.0, 0.5, 0.2159], ["Ga", 0.1667, 0.8333, 0.2159], ["Ga", 0.0, 0.0, 0.2159], ["Ga", 0.1667, 0.3333, 0.2159], ["Ga", 0.3333, 0.6667, 0.2159], ["Ga", 0.3333, 0.1667, 0.2159], ["Ga", 0.5, 0.5, 0.2159], ["Ga", 0.6667, 0.8333, 0.2159], ["Ga", 0.5, 0.0, 0.2159], ["Ga", 0.6667, 0.3333, 0.2159], ["Ga", 0.8333, 0.6667, 0.2159], ["Ga", 0.8333, 0.1667, 0.2159], ["N", 0.1667, 0.6667, 0.2292], ["N", 0.3333, 1.0, 0.2292], ["N", 0.1667, 0.1667, 0.2292], ["N", 0.3333, 0.5, 0.2292], ["N", 0.5, 0.8333, 0.2292], ["N", 0.5, 0.3333, 0.2292], ["N", 0.6667, 0.6667, 0.2292], ["N", 0.8333, 1.0, 0.2292], ["N", 0.6667, 0.1667, 0.2292], ["N", 0.8333, 0.5, 0.2292], ["N", 0.0, 0.8333, 0.2292], ["N", 1.0, 0.3333, 0.2292], ["H", 0.3333, 1.0, 0.2504], ["H", 0.1667, 0.1667, 0.2504], ["H", 0.3333, 0.5, 0.2504], ["H", 0.5, 0.8333, 0.2504], ["H", 0.6667, 0.6667, 0.2504], ["H", 0.6667, 0.1667, 0.2504], ["H", 0.8333, 0.5, 0.2504], ["H", 0.0, 0.8333, 0.2504], ["H", 1.0, 0.3333, 0.2504], ["O", 0.6153, 0.7974, 0.7903], ["O", 0.0188, 0.4247, 0.7121], ["O", 0.1087, 0.7785, 0.9369], ["O", 0.6837, 0.454, 0.8257], ["O", 0.5672, 0.5084, 0.6219], ["Si", 0.1787, 0.9337, 0.8194], ["Y", 0.897, 0.1846, 0.8227], ["O", 0.4543, 0.8377, 0.6647], ["O", 0.1936, 0.5374, 0.8284], ["Si", 0.9489, 0.269, 0.7247], ["O", 0.8478, 0.6787, 0.6177], ["N", 0.8331, 0.8972, 0.9696], ["O", 0.2493, 0.9077, 0.7508], ["Si", 0.0904, 0.1715, 0.7665], ["O", 0.1744, 0.391, 0.6215], ["O", 0.8792, 0.3847, 0.6661], ["Si", 0.4616, 0.8144, 0.6321], ["N", 0.511, 0.4811, 0.9631], ["O", 0.8946, 0.6416, 0.8551], ["O", 0.4591, 0.8524, 0.7565], ["O", 0.7828, 0.1159, 0.9637], ["O", 0.1582, 0.2883, 0.8339], ["O", 0.4979, 0.6961, 0.9006], ["Si", 0.7743, 0.4158, 0.9065], ["O", 0.2042, 0.3675, 0.9619], ["Si", 0.744, 0.3532, 0.8167], ["O", 0.1086, 0.0426, 0.7544], ["Si", 0.3649, 0.4699, 0.9492], ["O", 0.1725, 0.6487, 0.8964], ["O", 0.4637, 0.0818, 0.6652], ["O", 0.2416, 0.2724, 0.7801], ["O", 0.7577, 0.5801, 0.6658], ["O", 0.9721, 0.129, 0.789], ["Si", 0.4008, 0.0797, 0.8904], ["O", 0.2074, 0.83, 0.8367], ["O", 0.7495, 0.7219, 0.8232], ["O", 0.7342, 0.4028, 0.6232], ["O", 0.4952, 0.4211, 0.7573], ["O", 0.77, 0.9761, 0.8308], ["Si", 0.8917, 0.6966, 0.6845], ["O", 0.6413, 0.0478, 0.696], ["O", 0.0686, 0.2587, 0.7419], ["O", 0.8223, 0.2204, 0.6204], ["O", 0.7307, 0.3611, 0.8753], ["O", 0.8515, 0.03, 0.9175], ["Si", 0.6115, 0.2013, 0.8656], ["O", 0.2573, 0.9296, 0.8928], ["Si", 0.7819, 0.9799, 0.9478], ["Si", 0.1439, 0.1591, 0.8528], ["Si", 0.3702, 0.4267, 0.7758], ["O", 0.4177, 0.1798, 0.6176], ["O", 0.3386, 0.5018, 0.7488], ["Si", 0.3856, 0.0462, 0.6357], ["O", 0.9908, 0.8441, 0.6688], ["O", 0.4532, 0.9582, 0.6187], ["Si", 0.6191, 0.8923, 0.7647], ["N", 0.3669, 0.628, 0.9523], ["Si", 0.6551, 0.4764, 0.9514], ["O", 0.5499, 0.7521, 0.8458], ["Si", 0.4399, 0.4665, 0.729], ["Si", 0.4659, 0.7599, 0.9283], ["Si", 0.2801, 0.4617, 0.832], ["Si", 0.7199, 0.5501, 0.6333], ["Y", 0.0727, 0.6183, 0.847], ["O", 0.6756, 0.2, 0.8352], ["O", 0.6975, 0.2955, 0.7853], ["Si", 0.0131, 0.5003, 0.6845], ["O", 0.6108, 0.888, 0.9417], ["Si", 0.2287, 0.2577, 0.6857], ["O", 0.1515, 0.5604, 0.665], ["Si", 0.6982, 0.7551, 0.7119], ["Si", 0.2237, 0.7965, 0.912], ["Si", 0.0996, 0.9769, 0.6509], ["Y", 0.0933, 0.4644, 0.9258], ["Si", 0.5146, 0.6364, 0.8695], ["O", 0.5559, 0.6018, 0.713], ["N", 0.703, 0.884, 0.7347], ["O", 0.38, 0.1743, 0.9154], ["O", 0.2675, 0.233, 0.8751], ["Y", 0.6123, 0.1406, 0.9398], ["O", 0.1472, 0.3287, 0.6774], ["O", 0.3785, 0.9157, 0.709], ["O", 0.0117, 0.4968, 0.6195], ["N", 0.3151, 0.6729, 0.6203], ["O", 0.121, 0.1391, 0.9194], ["O", 0.0248, 0.2974, 0.9003], ["Si", 0.993, 0.1402, 0.9017], ["O", 0.6045, 0.8317, 0.6202], ["O", 0.3754, 0.8408, 0.9264], ["O", 0.9864, 0.6273, 0.692], ["O", 0.8939, 0.1351, 0.7041], ["O", 0.2918, 0.0471, 0.7967], ["O", 0.9072, 0.4091, 0.8223], ["O", 0.393, 0.492, 0.8067], ["O", 0.8265, 0.7198, 0.7129], ["O", 0.9192, 0.5645, 0.9121], ["O", 0.2175, 0.9399, 0.6377], ["O", 0.0633, 0.8508, 0.7938], ["Si", 0.4863, 0.9713, 0.6839], ["O", 0.0345, 0.0178, 0.6252], ["Si", 0.28, 0.2394, 0.9081], ["O", 0.4422, 0.0845, 0.9722], ["Si", 0.745, 0.6031, 0.8436], ["N", 0.8171, 0.6212, 0.9595], ["O", 0.0137, 0.5396, 0.9612], ["O", 0.8156, 0.2547, 0.7421], ["O", 0.3416, 0.4006, 0.9183], ["O", 0.6896, 0.0537, 0.7769], ["Si", 0.7472, 0.9894, 0.7035], ["Si", 0.9588, 0.6343, 0.9433], ["Si", 0.6804, 0.1823, 0.7622], ["O", 0.6567, 0.3417, 0.9658], ["O", 0.8068, 0.3134, 0.9244], ["O", 0.3588, 0.3315, 0.7072], ["O", 0.1346, 0.0264, 0.8387], ["O", 0.5281, 0.1124, 0.747], ["N", 0.7269, 0.856, 0.6832], ["N", 0.5622, 0.0946, 0.8947], ["Si", 0.6755, 0.8172, 0.8223], ["O", 0.4474, 0.1651, 0.8607], ["O", 0.3641, 0.5031, 0.8615], ["Si", 0.4054, 0.9488, 0.7419], ["O", 0.6489, 0.439, 0.9188], ["Si", 0.8587, 0.3664, 0.6334], ["Si", 0.1762, 0.5276, 0.6336], ["Si", 0.1761, 0.9644, 0.7715], ["O", 0.1953, 0.1092, 0.6728], ["O", 0.9932, 0.0997, 0.8691], ["O", 0.6335, 0.59, 0.8687]]}, "structure_after_r2scan": {"lattice_angstrom": [[9.567, 5.524, 0.0], [-9.567, 5.524, 0.0], [0.0, 0.0, 48.112]], "sites_fractional": [["Ga", 0.9999, 0.5013, 0.58], ["Ga", 0.1671, 0.8361, 0.5783], ["Ga", 0.0049, 0.0053, 0.5877], ["Ga", 0.1703, 0.3419, 0.5848], ["Ga", 0.334, 0.666, 0.582], ["Ga", 0.3411, 0.1737, 0.5834], ["Ga", 0.5104, 0.5073, 0.585], ["Ga", 0.6614, 0.8358, 0.5844], ["Ga", 0.4972, 0.9989, 0.5804], ["Ga", 0.6674, 0.3384, 0.5834], ["Ga", 0.8364, 0.6734, 0.5807], ["Ga", 0.8341, 0.173, 0.5841], ["N", 0.166, 0.6689, 0.5688], ["N", 0.3318, 0.0026, 0.5687], ["N", 0.1707, 0.1726, 0.5724], ["N", 0.3412, 0.5022, 0.5702], ["N", 0.4973, 0.8345, 0.568], ["N", 0.5048, 0.3398, 0.5696], ["N", 0.6693, 0.6754, 0.5695], ["N", 0.8358, 0.004, 0.573], ["N", 0.6638, 0.1692, 0.5703], ["N", 0.8338, 0.502, 0.5687], ["N", 0.0041, 0.8423, 0.5698], ["N", 0.0018, 0.3346, 0.569], ["Ga", 0.167, 0.6664, 0.5281], ["Ga", 0.3339, 0.0013, 0.5282], ["Ga", 0.1668, 0.1676, 0.5307], ["Ga", 0.3349, 0.4995, 0.5297], ["Ga", 0.5001, 0.833, 0.5284], ["Ga", 0.501, 0.335, 0.5293], ["Ga", 0.6655, 0.6675, 0.5294], ["Ga", 0.8337, 0.0002, 0.5308], ["Ga", 0.6669, 0.1678, 0.5293], ["Ga", 0.8328, 0.4997, 0.5286], ["Ga", 0.9997, 0.8353, 0.5289], ["Ga", 0.0005, 0.3325, 0.529], ["N", 0.0, 0.5, 0.5159], ["N", 0.1667, 0.8333, 0.5159], ["N", 0.0, 0.0, 0.5159], ["N", 0.1667, 0.3333, 0.5159], ["N", 0.3333, 0.6667, 0.5159], ["N", 0.3333, 0.1667, 0.5159], ["N", 0.5, 0.5, 0.5159], ["N", 0.6667, 0.8333, 0.5159], ["N", 0.5, 0.0, 0.5159], ["N", 0.6667, 0.3333, 0.5159], ["N", 0.8333, 0.6667, 0.5159], ["N", 0.8333, 0.1667, 0.5159], ["Ga", 0.0, 0.5, 0.4752], ["Ga", 0.1667, 0.8333, 0.4752], ["Ga", 0.0, 0.0, 0.4752], ["Ga", 0.1667, 0.3333, 0.4752], ["Ga", 0.3333, 0.6667, 0.4752], ["Ga", 0.3333, 0.1667, 0.4752], ["Ga", 0.5, 0.5, 0.4752], ["Ga", 0.6667, 0.8333, 0.4752], ["Ga", 0.5, 0.0, 0.4752], ["Ga", 0.6667, 0.3333, 0.4752], ["Ga", 0.8333, 0.6667, 0.4752], ["Ga", 0.8333, 0.1667, 0.4752], ["N", 0.1667, 0.6667, 0.4619], ["N", 0.3333, 1.0, 0.4619], ["N", 0.1667, 0.1667, 0.4619], ["N", 0.3333, 0.5, 0.4619], ["N", 0.5, 0.8333, 0.4619], ["N", 0.5, 0.3333, 0.4619], ["N", 0.6667, 0.6667, 0.4619], ["N", 0.8333, 1.0, 0.4619], ["N", 0.6667, 0.1667, 0.4619], ["N", 0.8333, 0.5, 0.4619], ["N", 0.0, 0.8333, 0.4619], ["N", 1.0, 0.3333, 0.4619], ["Ga", 0.1667, 0.6667, 0.4212], ["Ga", 0.3333, 1.0, 0.4212], ["Ga", 0.1667, 0.1667, 0.4212], ["Ga", 0.3333, 0.5, 0.4212], ["Ga", 0.5, 0.8333, 0.4212], ["Ga", 0.5, 0.3333, 0.4212], ["Ga", 0.6667, 0.6667, 0.4212], ["Ga", 0.8333, 1.0, 0.4212], ["Ga", 0.6667, 0.1667, 0.4212], ["Ga", 0.8333, 0.5, 0.4212], ["Ga", 0.0, 0.8333, 0.4212], ["Ga", 1.0, 0.3333, 0.4212], ["N", 0.0, 0.5, 0.4079], ["N", 0.1667, 0.8333, 0.4079], ["N", 0.0, 0.0, 0.4079], ["N", 0.1667, 0.3333, 0.4079], ["N", 0.3333, 0.6667, 0.4079], ["N", 0.3333, 0.1667, 0.4079], ["N", 0.5, 0.5, 0.4079], ["N", 0.6667, 0.8333, 0.4079], ["N", 0.5, 0.0, 0.4079], ["N", 0.6667, 0.3333, 0.4079], ["N", 0.8333, 0.6667, 0.4079], ["N", 0.8333, 0.1667, 0.4079], ["Ga", 0.0, 0.5, 0.3672], ["Ga", 0.1667, 0.8333, 0.3672], ["Ga", 0.0, 0.0, 0.3672], ["Ga", 0.1667, 0.3333, 0.3672], ["Ga", 0.3333, 0.6667, 0.3672], ["Ga", 0.3333, 0.1667, 0.3672], ["Ga", 0.5, 0.5, 0.3672], ["Ga", 0.6667, 0.8333, 0.3672], ["Ga", 0.5, 0.0, 0.3672], ["Ga", 0.6667, 0.3333, 0.3672], ["Ga", 0.8333, 0.6667, 0.3672], ["Ga", 0.8333, 0.1667, 0.3672], ["N", 0.1667, 0.6667, 0.3539], ["N", 0.3333, 1.0, 0.3539], ["N", 0.1667, 0.1667, 0.3539], ["N", 0.3333, 0.5, 0.3539], ["N", 0.5, 0.8333, 0.3539], ["N", 0.5, 0.3333, 0.3539], ["N", 0.6667, 0.6667, 0.3539], ["N", 0.8333, 1.0, 0.3539], ["N", 0.6667, 0.1667, 0.3539], ["N", 0.8333, 0.5, 0.3539], ["N", 0.0, 0.8333, 0.3539], ["N", 1.0, 0.3333, 0.3539], ["H", 0.3333, 1.0, 0.3327], ["H", 0.1667, 0.1667, 0.3327], ["H", 0.3333, 0.5, 0.3327], ["H", 0.5, 0.8333, 0.3327], ["H", 0.6667, 0.6667, 0.3327], ["H", 0.6667, 0.1667, 0.3327], ["H", 0.8333, 0.5, 0.3327], ["H", 0.0, 0.8333, 0.3327], ["H", 1.0, 0.3333, 0.3327], ["Ga", 0.9975, 0.4997, 0.9989], ["Ga", 0.1623, 0.8263, 0.0061], ["Ga", 0.977, 0.9868, 0.9969], ["Ga", 0.1676, 0.3289, 0.9992], ["Ga", 0.344, 0.6614, 0.9941], ["Ga", 0.3468, 0.1521, 0.9983], ["Ga", 0.4987, 0.4931, 0.0021], ["Ga", 0.685, 0.8391, 0.9998], ["Ga", 0.4907, 0.0017, 0.0008], ["Ga", 0.6657, 0.331, 0.0028], ["Ga", 0.8256, 0.6609, 0.9979], ["Ga", 0.8267, 0.1602, 0.0011], ["N", 0.1732, 0.6625, 0.011], ["N", 0.3233, 0.9871, 0.0173], ["N", 0.1657, 0.154, 0.0083], ["N", 0.3327, 0.4981, 0.0135], ["N", 0.5048, 0.8345, 0.0094], ["N", 0.4952, 0.3241, 0.015], ["N", 0.6653, 0.6638, 0.014], ["N", 0.8359, 0.0076, 0.0174], ["N", 0.6635, 0.1636, 0.0143], ["N", 0.8349, 0.4996, 0.0141], ["N", 0.9942, 0.8274, 0.0117], ["N", 0.9985, 0.3316, 0.0113], ["Ga", 0.1685, 0.6644, 0.0535], ["Ga", 0.3333, 0.0002, 0.0563], ["Ga", 0.1664, 0.1638, 0.0518], ["Ga", 0.3333, 0.5005, 0.0536], ["Ga", 0.5006, 0.8329, 0.0521], ["Ga", 0.4989, 0.3319, 0.0547], ["Ga", 0.6669, 0.6666, 0.054], ["Ga", 0.8337, 0.0012, 0.0557], ["Ga", 0.6668, 0.1663, 0.0544], ["Ga", 0.8339, 0.5006, 0.054], ["Ga", 0.9973, 0.8329, 0.0537], ["Ga", 0.9995, 0.3326, 0.053], ["N", 0.0, 0.5, 0.0673], ["N", 0.1667, 0.8333, 0.0673], ["N", 0.0, 0.0, 0.0673], ["N", 0.1667, 0.3333, 0.0673], ["N", 0.3333, 0.6667, 0.0673], ["N", 0.3333, 0.1667, 0.0673], ["N", 0.5, 0.5, 0.0673], ["N", 0.6667, 0.8333, 0.0673], ["N", 0.5, 0.0, 0.0673], ["N", 0.6667, 0.3333, 0.0673], ["N", 0.8333, 0.6667, 0.0673], ["N", 0.8333, 0.1667, 0.0673], ["Ga", 0.0, 0.5, 0.108], ["Ga", 0.1667, 0.8333, 0.108], ["Ga", 0.0, 0.0, 0.108], ["Ga", 0.1667, 0.3333, 0.108], ["Ga", 0.3333, 0.6667, 0.108], ["Ga", 0.3333, 0.1667, 0.108], ["Ga", 0.5, 0.5, 0.108], ["Ga", 0.6667, 0.8333, 0.108], ["Ga", 0.5, 0.0, 0.108], ["Ga", 0.6667, 0.3333, 0.108], ["Ga", 0.8333, 0.6667, 0.108], ["Ga", 0.8333, 0.1667, 0.108], ["N", 0.1667, 0.6667, 0.1213], ["N", 0.3333, 1.0, 0.1213], ["N", 0.1667, 0.1667, 0.1213], ["N", 0.3333, 0.5, 0.1213], ["N", 0.5, 0.8333, 0.1213], ["N", 0.5, 0.3333, 0.1213], ["N", 0.6667, 0.6667, 0.1213], ["N", 0.8333, 1.0, 0.1213], ["N", 0.6667, 0.1667, 0.1213], ["N", 0.8333, 0.5, 0.1213], ["N", 0.0, 0.8333, 0.1213], ["N", 1.0, 0.3333, 0.1213], ["Ga", 0.1667, 0.6667, 0.1619], ["Ga", 0.3333, 1.0, 0.1619], ["Ga", 0.1667, 0.1667, 0.1619], ["Ga", 0.3333, 0.5, 0.1619], ["Ga", 0.5, 0.8333, 0.1619], ["Ga", 0.5, 0.3333, 0.1619], ["Ga", 0.6667, 0.6667, 0.1619], ["Ga", 0.8333, 1.0, 0.1619], ["Ga", 0.6667, 0.1667, 0.1619], ["Ga", 0.8333, 0.5, 0.1619], ["Ga", 0.0, 0.8333, 0.1619], ["Ga", 1.0, 0.3333, 0.1619], ["N", 0.0, 0.5, 0.1753], ["N", 0.1667, 0.8333, 0.1753], ["N", 0.0, 0.0, 0.1753], ["N", 0.1667, 0.3333, 0.1753], ["N", 0.3333, 0.6667, 0.1753], ["N", 0.3333, 0.1667, 0.1753], ["N", 0.5, 0.5, 0.1753], ["N", 0.6667, 0.8333, 0.1753], ["N", 0.5, 0.0, 0.1753], ["N", 0.6667, 0.3333, 0.1753], ["N", 0.8333, 0.6667, 0.1753], ["N", 0.8333, 0.1667, 0.1753], ["Ga", 0.0, 0.5, 0.2159], ["Ga", 0.1667, 0.8333, 0.2159], ["Ga", 0.0, 0.0, 0.2159], ["Ga", 0.1667, 0.3333, 0.2159], ["Ga", 0.3333, 0.6667, 0.2159], ["Ga", 0.3333, 0.1667, 0.2159], ["Ga", 0.5, 0.5, 0.2159], ["Ga", 0.6667, 0.8333, 0.2159], ["Ga", 0.5, 0.0, 0.2159], ["Ga", 0.6667, 0.3333, 0.2159], ["Ga", 0.8333, 0.6667, 0.2159], ["Ga", 0.8333, 0.1667, 0.2159], ["N", 0.1667, 0.6667, 0.2292], ["N", 0.3333, 1.0, 0.2292], ["N", 0.1667, 0.1667, 0.2292], ["N", 0.3333, 0.5, 0.2292], ["N", 0.5, 0.8333, 0.2292], ["N", 0.5, 0.3333, 0.2292], ["N", 0.6667, 0.6667, 0.2292], ["N", 0.8333, 1.0, 0.2292], ["N", 0.6667, 0.1667, 0.2292], ["N", 0.8333, 0.5, 0.2292], ["N", 0.0, 0.8333, 0.2292], ["N", 1.0, 0.3333, 0.2292], ["H", 0.3333, 1.0, 0.2504], ["H", 0.1667, 0.1667, 0.2504], ["H", 0.3333, 0.5, 0.2504], ["H", 0.5, 0.8333, 0.2504], ["H", 0.6667, 0.6667, 0.2504], ["H", 0.6667, 0.1667, 0.2504], ["H", 0.8333, 0.5, 0.2504], ["H", 0.0, 0.8333, 0.2504], ["H", 1.0, 0.3333, 0.2504], ["O", 0.5996, 0.8042, 0.7923], ["O", 0.0081, 0.4132, 0.7123], ["O", 0.0965, 0.7769, 0.9369], ["O", 0.6616, 0.4585, 0.8241], ["O", 0.5658, 0.5076, 0.6213], ["Si", 0.171, 0.9374, 0.8174], ["Y", 0.8652, 0.1782, 0.8178], ["O", 0.447, 0.831, 0.6648], ["O", 0.1665, 0.5302, 0.8277], ["Si", 0.9238, 0.2587, 0.7259], ["O", 0.8457, 0.6742, 0.6178], ["N", 0.8235, 0.8939, 0.9696], ["O", 0.2246, 0.8923, 0.7485], ["Si", 0.0623, 0.1526, 0.7679], ["O", 0.1695, 0.3877, 0.6212], ["O", 0.8722, 0.3799, 0.6662], ["Si", 0.4575, 0.8092, 0.6326], ["N", 0.4971, 0.4695, 0.9632], ["O", 0.8699, 0.6357, 0.8555], ["O", 0.4449, 0.8503, 0.7574], ["O", 0.7843, 0.1204, 0.9629], ["O", 0.1264, 0.2821, 0.8356], ["O", 0.4835, 0.6937, 0.9014], ["Si", 0.7593, 0.4179, 0.9048], ["O", 0.1947, 0.3681, 0.9619], ["Si", 0.7187, 0.3554, 0.8147], ["O", 0.0936, 0.0381, 0.7525], ["Si", 0.3545, 0.4682, 0.9491], ["O", 0.1549, 0.6425, 0.8965], ["O", 0.4529, 0.0716, 0.6656], ["O", 0.2114, 0.258, 0.7818], ["O", 0.7503, 0.575, 0.6661], ["O", 0.9449, 0.0896, 0.7909], ["Si", 0.3858, 0.0753, 0.89], ["O", 0.1952, 0.832, 0.8352], ["O", 0.7342, 0.7313, 0.8254], ["O", 0.7302, 0.4, 0.6231], ["O", 0.4691, 0.4048, 0.7596], ["O", 0.7424, 0.9824, 0.8335], ["Si", 0.8814, 0.6906, 0.6858], ["O", 0.6292, 0.0385, 0.697], ["O", 0.03, 0.2485, 0.7472], ["O", 0.819, 0.2189, 0.62], ["O", 0.7117, 0.3618, 0.8739], ["O", 0.8391, 0.0195, 0.9173], ["Si", 0.5929, 0.2008, 0.8645], ["O", 0.2444, 0.9235, 0.8924], ["Si", 0.7726, 0.9773, 0.9478], ["Si", 0.1263, 0.1539, 0.8527], ["Si", 0.3414, 0.4107, 0.777], ["O", 0.4124, 0.173, 0.6179], ["O", 0.3141, 0.4855, 0.7493], ["Si", 0.3773, 0.0382, 0.6361], ["O", 0.9832, 0.8352, 0.6691], ["O", 0.4471, 0.9523, 0.6187], ["Si", 0.6063, 0.8921, 0.7653], ["N", 0.371, 0.6317, 0.954], ["Si", 0.6439, 0.472, 0.9513], ["O", 0.5261, 0.7498, 0.8468], ["Si", 0.4233, 0.4559, 0.7309], ["Si", 0.4554, 0.7591, 0.9292], ["Si", 0.2514, 0.4539, 0.8328], ["Si", 0.7163, 0.5478, 0.6337], ["Y", 0.0483, 0.6195, 0.8424], ["O", 0.6534, 0.2035, 0.8334], ["O", 0.6687, 0.2935, 0.7834], ["Si", 0.0044, 0.4938, 0.6854], ["O", 0.6004, 0.8945, 0.9417], ["Si", 0.2196, 0.2475, 0.6859], ["O", 0.1433, 0.5528, 0.6656], ["Si", 0.6854, 0.7465, 0.7132], ["Si", 0.2099, 0.7908, 0.9119], ["Si", 0.0913, 0.9675, 0.6513], ["Y", 0.052, 0.4473, 0.9219], ["Si", 0.4901, 0.6314, 0.8699], ["O", 0.544, 0.5909, 0.7157], ["N", 0.6879, 0.8756, 0.7363], ["O", 0.3656, 0.1699, 0.9149], ["O", 0.2511, 0.2321, 0.8749], ["Y", 0.6068, 0.1382, 0.9383], ["O", 0.1381, 0.3153, 0.6756], ["O", 0.3624, 0.9, 0.7086], ["O", 0.0075, 0.4939, 0.6198], ["N", 0.3105, 0.6678, 0.6206], ["O", 0.1114, 0.1367, 0.9205], ["O", 0.0091, 0.2806, 0.8977], ["Si", 0.9817, 0.1255, 0.9015], ["O", 0.5996, 0.8276, 0.6199], ["O", 0.3606, 0.8348, 0.9266], ["O", 0.9769, 0.6202, 0.6925], ["O", 0.8793, 0.1256, 0.7057], ["O", 0.2816, 0.0405, 0.7932], ["O", 0.8829, 0.4118, 0.8187], ["O", 0.364, 0.4794, 0.8077], ["O", 0.8144, 0.7091, 0.7142], ["O", 0.9037, 0.5655, 0.9117], ["O", 0.2085, 0.931, 0.6366], ["O", 0.049, 0.8496, 0.7929], ["Si", 0.4757, 0.9613, 0.6846], ["O", 0.0279, 0.0094, 0.6252], ["Si", 0.2679, 0.2379, 0.9079], ["O", 0.4394, 0.0814, 0.9714], ["Si", 0.7221, 0.6026, 0.8437], ["N", 0.8046, 0.6199, 0.9593], ["O", 0.0007, 0.5362, 0.9605], ["O", 0.7861, 0.2538, 0.7395], ["O", 0.3324, 0.3994, 0.9182], ["O", 0.6777, 0.0594, 0.7761], ["Si", 0.7336, 0.9762, 0.7043], ["Si", 0.9465, 0.6335, 0.943], ["Si", 0.6548, 0.1801, 0.7607], ["O", 0.6541, 0.3401, 0.9651], ["O", 0.8009, 0.3162, 0.9213], ["O", 0.3447, 0.3227, 0.7082], ["O", 0.1361, 0.0391, 0.8354], ["O", 0.5021, 0.103, 0.7458], ["N", 0.7141, 0.844, 0.6846], ["N", 0.5496, 0.0959, 0.8937], ["Si", 0.6557, 0.8225, 0.8244], ["O", 0.4273, 0.1594, 0.86], ["O", 0.3366, 0.5018, 0.8623], ["Si", 0.3841, 0.937, 0.7414], ["O", 0.6344, 0.4352, 0.9186], ["Si", 0.8545, 0.3636, 0.6336], ["Si", 0.1717, 0.5227, 0.6344], ["Si", 0.1584, 0.9562, 0.7694], ["O", 0.1895, 0.0998, 0.6727], ["O", 0.9815, 0.0695, 0.8705], ["O", 0.6056, 0.5808, 0.8683]]}, "definitions": "The barrier for holes is the channel's valence edge less the insulator's, and that for electrons is the insulator's conduction edge less the channel's. By our own rule, the glass's valence edge passes over one filled level for every 20 anions, which in oxides usually puts it 0.2 to 0.7 eV under the highest, and with nitrogen can put it further. Its conduction edge passes over up to as many empty levels that are spread over fewer than ten atoms.", "run_times": ["r²SCAN and HSE06 on the channel's crystal (4 atoms): 11 s on 16 vCPUs (Intel Xeon).", "melt, quench and vibrations of the glass with PET-MAD, 6 runs (114 atoms): 2,465 to 4,131 s each on 4 vCPUs (AMD EPYC).", "r²SCAN relaxation of the glass in the DFT code, 6 runs (114 atoms): 252 to 622 s each on 16 vCPUs (Intel Xeon).", "levels of the glass in the DFT code, once with HSE06 and twice with dielectric-dependent PBE0, 6 runs (114 atoms): 255 to 846 s each on 16 vCPUs (Intel Xeon).", "melt and quench of the insulator on the channel with PET-MAD, 10 runs (297 atoms): 1,230 to 1,761 s each on 16 vCPUs (AMD EPYC).", "r²SCAN relaxation of the stack in the DFT code, 10 runs (387 atoms): 544 to 1,233 s each on 16 vCPUs (Intel Xeon)."]}